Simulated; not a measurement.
{"formula": "Mn2TiSe4", "space_group": "Cm", "property": "lattice thermal conductivity", "of": {"temperature_K": 600}, "method": {"name": "the phonons' Boltzmann equation with three-phonon, four-phonon and isotope scattering but none by electrons or spins, and wave-like tunnelling between branches, on forces from r²SCAN", "program": "The DFT code, phono3py 4.13 and FourPhonon 1.3, with our own scripts for the force constants", "known_error": "In our tests near 300 K, some in PBEsol, crystals that were too anharmonic for this method or had imaginary modes came out at 0.3 to 4 times the measured value."}, "notes": ["The crystal is taken as perfectly ordered, and any mixing of its elements on one kind of site, as in a solid solution, would usually lower the conductivity, and greatly if their masses differ widely.", "An element's sites are numbered in the order in which the structure lists them.", "The supercells' electrons are smeared by 0.2 eV, which weakens any anomaly that comes from the Fermi surface.", "Wavevectors q are in the reciprocal axes of the conventional cell.", "The remaining notes are on the crystal's structure and ground state.", "r²SCAN can give a metal moments that are too large, or that the real one lacks, and can choose the wrong order."], "caution": "Some of these results are doubtful; see the notes after them.", "values": {"conductivity_W_per_m_K": null}, "structure": {"cell": {"a": 13.765, "b": 3.683, "c": 6.559, "beta": 117.4}, "sites": [["Mn", "2a", 0, 0, 0], ["Mn", "2a", 0.2522, 0, 0.2799], ["Ti", "2a", 0.5146, 0, 0.5604], ["Se", "2a", 0.1387, 0, 0.8118], ["Se", "2a", 0.3826, 0, 0.7194], ["Se", "2a", 0.6239, 0, 0.3075], ["Se", "2a", 0.893, 0, 0.2558]], "relaxed_in": "r²SCAN", "starting_structure": "a calculated one, made by putting other elements into a structure from the Materials Project or the Crystallography Open Database and relaxing it with the learned potential PET-OMat"}, "ground_state": {"method": "r²SCAN", "program": "dft", "energy_above_hull_meV_per_atom": 47, "magnetic_order": "ferrimagnetic"}, "notes_on_the_results": {"notes": ["The conductivity isn't settled, since in displacements as large as thermal motion's at 600 K the cubic forces are 30.3% of the harmonic ones, and we trust force constants of the lattice at rest only up to 30%. The fitted force constants give no imaginary phonon.", "Its phonons' widths are on average 9.2% of their frequencies, where we trust this perturbation theory only up to 8%. The solution itself came to 0.86 W/(m K), as a mean over directions. That and the figures below may be far off, and count as no values. In our tests, crystals that were too anharmonic mostly came out at 0.4 to 0.9 times their measured conductivities, but CuI at 4 times. The force constants were fitted to the forces in 206 randomly displaced supercells, without the long-range forces of Born charges, which need a gap.", "By direction, the solution came to 0.69 W/(m K) along a, 1.19 along b and 0.69 along c, and its principal values are 0.68, 0.72 and 1.19. The lowest lies 28° from a.", "The forces are those of the ferrimagnetic state that was calculated, at 0 K. Heat that the spins carry is left out, and so is their scattering of phonons. That scattering would lower the lattice's part, above all where the spins are disordered. In r²SCAN the crystal has no gap, or one of under 0.1 eV. Heat that electrons carry, which is most of a good metal's, is left out, and so is their scattering of phonons. In our test, InAs, InSb and black phosphorus, whose calculated gaps are under 0.1 eV, came within 13% of their measured conductivities. Cu, TiC and θ-TaN came within 15% of the lattice's part in published calculations that have that scattering, but W was 4 times as high. Al was about 2 to 3.5 times as high as published even without it. TiN, HfN, TaC and NbC, which were checked for their high values, were 4 to 9 times as high as published lattice parts.", "The heat capacity is 1.94 MJ/(m³ K). In displacements as large as classical thermal motion's, the cubic forces are 30% of the harmonic ones. The strongest bonds set that figure, which says little of a loosely held atom. Over all the modes, most of which carry little heat, the phonons' widths are on average 9.2% of their frequencies. Four-phonon collisions make 12% of the scattering of those that carry the heat.", "Half of the heat is carried by phonons below 47 cm⁻¹, and nine tenths below 113, in a spectrum that reaches 288 and whose widest gap runs from 212 to 231. Half is carried by free paths of over 4.6 nm, in modes that hold 1.3% of the heat capacity. Half is carried by phonons that are faster than 2.1 km/s, and half by those that live longer than 2.0 ps. These medians follow whichever modes still carry the heat, so more scattering can raise them.", "By frequency, in steps of 20 cm⁻¹ from zero, the shares of the heat are 10, 31, 23, 14, 8, 5, 2 and 2%, with 4% above 160. By branch, counted from the lowest at each wavevector, the first 6 carry 23, 29, 28, 3, 3 and 3%, and the other 15 together 12%.", "These are the 8 modes with the largest shares of the heat on this mesh of 1,530 wavevectors, each with its number of equivalent wavevectors, its frequency, speed and lifetime, and their joint share: branch 3 at q = (1/5, 0, 0), ×2, 22 cm⁻¹, 3.9 km/s, 19 ps, 3.1%; branch 3 at q = (0, 1/17, 0), ×2, 24 cm⁻¹, 4.3 km/s, 12 ps, 2.5%; branch 3 at q = (0, 0, 1/9), ×2, 26 cm⁻¹, 4.0 km/s, 8.4 ps, 1.7%; branch 3 at q = (1/5, 1/17, −1/9), ×4, 33 cm⁻¹, 3.9 km/s, 5.0 ps, 1.5%; branch 3 at q = (0, 1/17, 1/9), ×4, 34 cm⁻¹, 4.0 km/s, 4.5 ps, 1.5%; branch 3 at q = (1/5, 1/17, 0), ×4, 31 cm⁻¹, 3.9 km/s, 4.9 ps, 1.5%; branch 2 at q = (1/5, 1/17, 0), ×4, 19 cm⁻¹, 2.3 km/s, 14 ps, 1.4%; branch 3 at q = (1/5, 0, −1/9), ×2, 25 cm⁻¹, 3.9 km/s, 6.8 ps, 1.3%. The modes nearest Γ also stand for the longer waves that the mesh misses, so their shares, and those of the lowest frequencies, depend on the mesh.", "It would be 10% higher without four-phonon scattering, the same with one isotope of each element, and 1% lower by relaxation times, which treat every collision as resisting the flow. Tunnelling between modes gives 33% of it, or 0.29 W/(m K), which is left out of the shares of the heat above. Our own correction for the longest sound waves, which phono3py's mesh samples poorly, gives 7% of the conductivity. In grains of 100 nm, whose walls scatter every phonon, it is 0.80 W/(m K), or 93% as much. That includes 0.29 W/(m K) of tunnelling, which was calculated again with the walls' scattering added to the modes' widths. Of the heat in those grains, tunnelling aside, half is carried below 51 cm⁻¹ and nine tenths below 118, and the lowest three branches carry 77%. With tunnelling, the conductivity within such a grain is 0.63 W/(m K) along a, 1.13 along b and 0.64 along c. Tunnelling isn't calculated again for the mean values without four-phonon scattering and with one isotope of each element, but is held at 0.29 W/(m K).", "By the fitted force constants, the lowest optical mode at Γ is 81 cm⁻¹, moving the atoms mostly along b, with 43% of its kinetic energy on Ti, 37% on Se (21% on Se1 and 16% on Se3) and 20% on Mn (16% on Mn2); and the lowest mode of the waves that double the cell, at the zone-boundary point q = (1, 0, 0), is 43 cm⁻¹, moving the atoms mostly along b, with 63% of its kinetic energy on Se (23% on Se2 and 18% on Se1), 23% on Mn (19% on Mn1) and 15% on Ti. A mode can be low because its atoms are heavy, so these shares needn't show which atom is held most loosely.", "At 600 K its phonons are strongly damped. Heat then also shifts their frequencies, which is left out, and can change the value by a third or more.", "A separate calculation of its harmonic spectrum, by frozen waves, found no imaginary mode at its own wavevectors.", "The remaining notes are on the crystal's structure and ground state.", "Its opposed Mn moments are equal, as in an antiferromagnet, and it counts as ferrimagnetic only because no symmetry relates their sites.", "The ground state's bands, in r²SCAN, touch or overlap only slightly, and that functional can close a real gap."]}, "run_times": {"this_property": ["Drawing of randomly displaced supercells: 1 s on 4 vCPUs (AMD EPYC).", "r²SCAN single point, 210 runs (spin-polarised): from 23 s (21 atoms, 36 k-points) to 2.4 min (35 atoms, 60 k-points) on 16 vCPUs, summing to 2.9 h.", "phono3py and FourPhonon, phonon Boltzmann transport with three-phonon scattering and randomly sampled four-phonon processes, after a fit of force constants to given forces (7 atoms, 1,530 three-phonon q-points): 4.9 min on 16 vCPUs (AMD EPYC).", "Together these used 48 vCPU-hours."]}}